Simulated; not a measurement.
{"formula": "K3Ca2PaS6", "space_group": "C2/m", "property": "relaxed structure and formation energy", "method": {"name": "r²SCAN+rVV10", "program": "dft", "known_error": "On compounds of Pa to Cm in our tests, with or without rVV10, it missed over 50 measured formation enthalpies by 0.07 to 0.08 eV per atom and 147 volumes by 2.2% on average. Its competing phases and elements may have used any of our builds. Put on one zero, their energies agreed within 0.13 meV per atom in nine of ten, but about one magnetic run in fifty ended in another state."}, "notes": ["A learned potential took the relaxation's first steps, and DFT finished it. No distortion of lower symmetry was looked for, except any that an order of spins or orbitals brings, so the crystal may be unstable against one.", "The values with spin–orbit coupling rest on a further run, with no atom moved. All the others leave it out. With Pa to Cm we haven't tested the coupling's effect on the formation energy against measurement, and it can differ much between functionals and between programs.", "The hull is built from a list of measured and predicted phases of these elements, in the same method. Most of those were relaxed by a learned potential and then loosely by DFT, which in a few left the potential's cell as it was.", "In our tests the cohesive energies of Th to Cm missed by up to 1 eV per atom.", "A label such as K1 counts that element's sites, in the structure's order.", "The formation energy is relative to bcc K, fcc Ca, tetragonal Pa and orthorhombic S₈.", "Our list of phases has no other structure of this formula, so none was compared.", "Few compounds of Pa have been made, so a missing competing phase is likelier than usual.", "Protactinium has no stable isotope, so this crystal is radioactive.", "The gap in r²SCAN+rVV10 is typically 20 to 30% too narrow, by our tests.", "With spin–orbit coupling a gap in r²SCAN+rVV10 is usually too narrow, so it needn't be nearer the real one than the gap without."], "values": {"formation_energy_eV_per_atom": -2.022, "energy_above_hull_meV_per_atom": 0, "cohesive_energy_eV_per_atom": 4.73, "band_gap_eV": 2.47, "gap_is_direct": true, "least_direct_gap_eV": 2.47, "density_g_per_cm3": 3.29, "volume_Å3_per_atom": 26.08, "magnetic_order": "none", "formation_energy_with_spin_orbit_eV_per_atom": -2.028, "band_gap_with_spin_orbit_eV": 2.36, "least_direct_gap_with_spin_orbit_eV": 2.36, "dimensions_of_bonding": 3, "is_polar": false, "nearest_neighbours_Å": {"Pa–S": 2.67, "Ca–S": 2.84, "K–S": 3.13}, "neighbours": {"K1": "6 S (4 at 3.13 and 2 at 3.28 Å) [KS₆ octahedron, angles 76 to 104°]", "K2": "6 S (2 at 3.14, 2 at 3.17 and 2 at 3.24 Å) [KS₆ octahedron, angles 75 to 102°]", "Ca": "6 S (2 at 2.84 and 4 at 2.85 Å) [CaS₆ octahedron, angles 81 to 95°]", "Pa": "6 S at 2.67 Å [PaS₆ octahedron]", "S1": "1 Pa at 2.67 Å, 2 Ca at 2.85 Å and 3 K (2 at 3.17 and 1 at 3.28 Å)", "S2": "1 Pa at 2.67 Å, 2 Ca at 2.84 and 2.85 Å and 3 K (1 at 3.13, 1 at 3.14 and 1 at 3.24 Å)"}, "lowest_mixture_of_other_formulas": [{"formula": "K3PaS4", "space_group": "P2/c", "share_of_atoms": 0.667, "formation_energy_eV_per_atom": -1.751, "structure_is_by_analogy": true}, {"formula": "CaS", "space_group": "Fm-3m", "share_of_atoms": 0.333, "formation_energy_eV_per_atom": -2.485, "structure_is_from": "the Materials Project"}], "energy_above_that_mixture_meV_per_atom": -26}, "structure": {"cell": {"a": 7.068, "b": 12.234, "c": 7.612, "beta": 108.01}, "sites": [["K", "2a", 0, 0, 0], ["K", "4g", 0, 0.3278, 0], ["Ca", "4h", 0, 0.1662, 0.5], ["Pa", "2d", 0, 0.5, 0.5], ["S", "4i", 0.2558, 0, 0.7059], ["S", "8j", 0.2253, 0.3429, 0.7048]], "relaxed_in": "r²SCAN+rVV10", "before_relaxation": {"source": "a calculated one from the Alexandria database", "space_group": "C2/m", "cell": {"a": 7.142, "b": 12.367, "c": 7.703, "beta": 108.03}, "sites": [["K", "2a", 0, 0, 0], ["K", "4g", 0, 0.3288, 0], ["Ca", "4h", 0, 0.1664, 0.5], ["Pa", "2d", 0, 0.5, 0.5], ["S", "4i", 0.2558, 0, 0.7023], ["S", "8j", 0.2238, 0.3436, 0.7022]]}}, "notes_on_the_results": {"notes": ["Through its 6 S, Ca shares edges with 3 Ca and 3 Pa. Through its 6 S, Pa shares edges with 6 Ca. That count leaves out K.", "No moments survive from a start with parallel spins.", "The band gap is direct, at the zone-boundary point k = (0, 1, 0.5). The valence bands are as high at the zone-boundary point k = (0.5, 0.5, −0.5), to within 0.01 eV. Here k is in the reciprocal axes of the conventional cell."]}, "run_times": {"relaxation_and_ground_state": ["The learned potential PET-MAD, first guess at the structure, which DFT may not use (12 atoms): 14 s on 4 vCPUs (AMD EPYC).", "r²SCAN+rVV10 single point, 2 runs (12 atoms): 12 s (3×3×3 k-mesh) and 21 s (30 k-points, spin-polarised) on 4 vCPUs (AMD EPYC).", "r²SCAN+rVV10 single point (12 atoms, 135 k-points): 7 s on 16 vCPUs (AMD EPYC).", "r²SCAN+rVV10 relaxation (12 atoms, 30 k-points, 5 steps): 9 s on 16 vCPUs (Intel Xeon).", "r²SCAN+rVV10 single point with band energies (12 atoms, 32 k-points, bands at 77 k-points): 10 s on 16 vCPUs (AMD EPYC).", "r²SCAN+rVV10 single point with band energies, 2 runs (12 atoms, 32 k-points): 16 s (bands at 10 k-points) and 23 s (bands at 26 k-points) on 4 vCPUs.", "r²SCAN+rVV10+SOC single point with band energies, 2 runs (12 atoms, 3×3×3 k-mesh): 7 s (bands at 9 k-points) and 11 s (with a search for the band edges over many further k-points) on 16 vCPUs (AMD EPYC).", "Together these used 17 vCPU-minutes."]}}